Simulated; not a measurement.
{"formula": "MgCuGa", "space_group": "Imma", "property": "Bader charges", "method": {"name": "r²SCAN, with Bader's analysis of the density", "program": "our DFT code", "known_error": "In our tests on over 100 crystals, our DFT code's and VASP's mean charges of an element differed by 0.01 e in the median, and by about 0.3 e at most, in perchlorates, where our DFT code's match a calculation with all the electrons."}, "notes": ["A Bader charge is not an oxidation state: in a salt it's usually smaller, and in an alloy it also counts how the atoms share the space.", "Our own script averages the atoms' charges, and gives any maximum of the density on a bond between two like atoms of a non-metal or metalloid to those atoms.", "Electrons between the atoms, as in an electride, count as an atom's unless the density has a maximum there."], "structure": {"cell": {"a": 5.092, "b": 5.186, "c": 6.98}, "sites": [["Mg", "4e", 0, 0.25, 0.619], ["Cu", "4c", 0.25, 0.25, 0.25], ["Ga", "4a", 0, 0, 0]], "relaxed_in": "r²SCAN", "starting_structure": "a calculated one from the Alexandria database"}, "values": {"mean_charges_e": {"Mg": 1.58, "Cu": -0.79, "Ga": -0.79}, "mean_basin_volumes_Å3": {"Mg": 6.3, "Cu": 18.5, "Ga": 21.4}}, "ground_state": {"method": "r²SCAN", "program": "our DFT code", "energy_above_hull_meV_per_atom": 19, "magnetic_order": "none"}, "notes_on_the_results": {"notes": ["The remaining notes are on the crystal's structure and ground state.", "The crystal lies 19 meV per atom above another structure of this formula, one from our own calculations in space group Cmcm."]}, "run_times": {"this_property": ["Our DFT code, r²SCAN single point with Bader charges (6 atoms, 10×10×10 k-mesh): 24 s on 4 vCPUs (AMD EPYC)."]}}